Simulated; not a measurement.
{"material": "amorphous Ti₀.₆Hf₀.₄O₂ on Si", "family": "amorphous insulators on silicon, germanium and other cubic channels", "design": {"channel": "Si", "host": "Ti", "guest": "Hf", "share": 0.4, "nitrogen": 0}, "what": "one periodic stack of amorphous Ti₀.₆Hf₀.₄O₂ and Si(001), with two interfaces", "formula": "Hf15Ti23O92Si88", "method": "A stack is periodic, with two abrupt interfaces on Si(001), and has no native oxide, interlayer, hydrogen or fixed charge. The insulator has just enough extra anions to take the electrons of the faces' cut bonds. The insulator was melted and quenched between the faces by the learned potential PET-MAD, with every mass set to 25 u, under restraints that keep the channel whole, its back bonds free of anions, the anions apart and the film unpolarised. Then r²SCAN relaxed it for up to about eight steps at one k-point, with the channel's inner planes held, and lined up the two sides by the potentials at their atoms. The insulator's edges are medians over 6 cells of the glass alone, which PET-MAD quenched and r²SCAN relaxed. They are from PBE0 with 1/ε∞ of exact exchange, in one snapshot of PET-MAD's zero-point and 300 K vibrations. The channel's edges are HSE06's at r²SCAN's lattice, with the valence edge raised as spin–orbit coupling raises r²SCAN's. The code is our DFT code, but for the channel's lattice and spin–orbit shift and the glass's ε∞, which are VASP's.", "check_against_measurements": {"summary": "This method failed its check, against internal photoemission from one group on 12 channels and photoemission from seven groups on silicon. Between channels, a change in the insulator's conduction edge over the channel's valence edge was 0.68 eV off (root mean square), where 0.5 was allowed and predicting no change gives 0.70. A change of insulator was 0.69 eV off for electrons, against 0.64, and 0.87 for holes, against 0.92. Without silica, both were about twice as far off as predicting no change. Against internal photoemission, the conduction edges of insulators other than silica lay 0.5 eV too low on silicon, on average, and 0.5 eV too high on germanium. Barriers for holes were 0.7 eV too high on average, and Al₂O₃'s and HfO₂'s on silicon 0.9 to 2.3 eV too high. Nine of the alloy channels weren't compared, SiGe among them. The channel's gap, which the barrier for electrons subtracts, is unchecked, as are the density, the permittivity and the bonds.", "properties": {}}, "caveats": ["The potential feels no long-range field, and it sets where the ions near the interface end up, and so the interface's dipole. Melting eight pairs again in r²SCAN moved their mean barriers by up to 0.7 eV, and the standard errors leave that out.", "A stack has a gap if r²SCAN gives it over 0.3 eV at its one k-point. The others are averaged in, and the mean is unsound if they are the majority.", "By our own rule, a cell is partly crystallised if its cations' strongest Bragg peak is over half a perfect crystal's. Glassy ones have 0.15 to 0.4 of it, and some lie between.", "The hybrid's gaps of these glasses can miss those of real films by about 2 eV either way. Silica's is 9.9 eV against a measured 8.9 (Afanas'ev and Stesmans, 2000)."], "against_photoemission": "This very pair wasn't compared. In the check's TiO₂ on Si, the barrier for holes is 1.13 eV above one group's measured value. This design may miss by another amount.", "this_stack": {"electron_barrier_ev": 0.263, "hole_barrier_ev": 3.536, "r2scan_gap_at_one_k_point_ev": 0.504}, "mean_of_all_stacks": {"electron_barrier_ev": 0.3, "hole_barrier_ev": 3.497, "percent_with_a_gap": 60.0}, "partly_crystallised": false, "strongest_bragg_peak_of_the_cations": 0.211, "mean_atom_of_the_channel_faces": {"bonds_to_insulator_anions": 2.062, "bonds_to_insulator_cations": 0.062, "bonds_along_the_face": 0.0, "share_with_under_four_bonds": 0.0}, "largest_force_left_ev_angstrom": 0.056, "quench_ps": 13.8, "structure_from_learned_potential": {"lattice_angstrom": [[10.88, 0.0, 0.0], [0.0, 10.88, 0.0], [0.0, 0.0, 31.255]], "sites_fractional": [["Si", 0.0188, 0.0037, 0.4448], ["Si", 0.2794, 0.2836, 0.4332], ["Si", 0.014, 0.5288, 0.4361], ["Si", 0.2199, 0.7321, 0.4308], ["Si", 0.5117, 0.0318, 0.4327], ["Si", 0.7279, 0.2355, 0.4377], ["Si", 0.5086, 0.5182, 0.4395], ["Si", 0.7213, 0.7346, 0.4303], ["Si", 0.1216, 0.3802, 0.3942], ["Si", 0.3716, 0.1342, 0.3889], ["Si", 0.1072, 0.872, 0.3905], ["Si", 0.3765, 0.6288, 0.3931], ["Si", 0.626, 0.3829, 0.3945], ["Si", 0.8826, 0.1267, 0.399], ["Si", 0.6143, 0.8796, 0.3906], ["Si", 0.8686, 0.6246, 0.3907], ["Si", 1.0, 0.2497, 0.3509], ["Si", 0.2452, 0.9979, 0.3493], ["Si", 0.9925, 0.7465, 0.3465], ["Si", 0.251, 0.5007, 0.3494], ["Si", 0.5035, 0.2563, 0.3481], ["Si", 0.7549, 0.0025, 0.3511], ["Si", 0.4962, 0.7516, 0.3475], ["Si", 0.7499, 0.4969, 0.348], ["Si", 0.125, 0.125, 0.3046], ["Si", 0.375, 0.375, 0.3046], ["Si", 0.125, 0.625, 0.3046], ["Si", 0.375, 0.875, 0.3046], ["Si", 0.625, 0.125, 0.3046], ["Si", 0.875, 0.375, 0.3046], ["Si", 0.625, 0.625, 0.3046], ["Si", 0.875, 0.875, 0.3046], ["Si", 0.0, 0.0, 0.2611], ["Si", 0.25, 0.25, 0.2611], ["Si", 0.0, 0.5, 0.2611], ["Si", 0.25, 0.75, 0.2611], ["Si", 0.5, 0.0, 0.2611], ["Si", 0.75, 0.25, 0.2611], ["Si", 0.5, 0.5, 0.2611], ["Si", 0.75, 0.75, 0.2611], ["Si", 0.125, 0.375, 0.2176], ["Si", 0.375, 0.125, 0.2176], ["Si", 0.125, 0.875, 0.2176], ["Si", 0.375, 0.625, 0.2176], ["Si", 0.625, 0.375, 0.2176], ["Si", 0.875, 0.125, 0.2176], ["Si", 0.625, 0.875, 0.2176], ["Si", 0.875, 0.625, 0.2176], ["Si", 0.0, 0.25, 0.174], ["Si", 0.25, 0.0, 0.174], ["Si", 0.0, 0.75, 0.174], ["Si", 0.25, 0.5, 0.174], ["Si", 0.5, 0.25, 0.174], ["Si", 0.75, 0.0, 0.174], ["Si", 0.5, 0.75, 0.174], ["Si", 0.75, 0.5, 0.174], ["Si", 0.125, 0.125, 0.1305], ["Si", 0.375, 0.375, 0.1305], ["Si", 0.125, 0.625, 0.1305], ["Si", 0.375, 0.875, 0.1305], ["Si", 0.625, 0.125, 0.1305], ["Si", 0.875, 0.375, 0.1305], ["Si", 0.625, 0.625, 0.1305], ["Si", 0.875, 0.875, 0.1305], ["Si", 0.999, 0.0045, 0.0868], ["Si", 0.2541, 0.2405, 0.087], ["Si", 0.0017, 0.5016, 0.0865], ["Si", 0.2482, 0.7485, 0.0864], ["Si", 0.5031, 0.9985, 0.0847], ["Si", 0.7475, 0.2495, 0.0862], ["Si", 0.5003, 0.503, 0.0859], ["Si", 0.7521, 0.7456, 0.0853], ["Si", 0.1219, 0.3623, 0.0471], ["Si", 0.38, 0.1242, 0.039], ["Si", 0.1262, 0.8807, 0.0443], ["Si", 0.3688, 0.6216, 0.0414], ["Si", 0.6292, 0.3806, 0.042], ["Si", 0.8692, 0.1221, 0.042], ["Si", 0.625, 0.8665, 0.041], ["Si", 0.8831, 0.6271, 0.0396], ["Si", 0.9781, 0.2672, 0.0004], ["Si", 0.273, 0.9723, 0.9978], ["Si", 0.987, 0.782, 0.998], ["Si", 0.2618, 0.4629, 0.0039], ["Si", 0.4852, 0.278, 0.9982], ["Si", 0.766, 0.9761, 0.9975], ["Si", 0.4784, 0.7605, 0.9971], ["Si", 0.7782, 0.4799, 0.9972], ["O", 0.6722, 0.2178, 0.8688], ["Ti", 0.2925, 0.4064, 0.6132], ["Ti", 0.0821, 0.6453, 0.6201], ["O", 0.2654, 0.8109, 0.4723], ["Ti", 0.7716, 0.8948, 0.5154], ["Hf", 0.9256, 0.7542, 0.8684], ["O", 0.0095, 0.5908, 0.5713], ["O", 0.5852, 0.2168, 0.6832], ["O", 0.5635, 0.7532, 0.6463], ["Hf", 0.0633, 0.1009, 0.9072], ["Ti", 0.3084, 0.4153, 0.8293], ["O", 0.6684, 0.4905, 0.7975], ["O", 0.8768, 0.8784, 0.9824], ["O", 0.6254, 0.1249, 0.4448], ["O", 0.4854, 0.9492, 0.8228], ["O", 0.317, 0.4346, 0.7236], ["O", 0.2093, 0.1372, 0.8721], ["O", 0.8007, 0.8192, 0.4628], ["O", 0.3783, 0.8696, 0.9849], ["Ti", 0.6315, 0.6185, 0.9138], ["Hf", 0.6818, 0.8122, 0.6913], ["O", 0.3396, 0.7622, 0.7784], ["Ti", 0.8945, 0.4356, 0.6839], ["Hf", 0.4256, 0.9383, 0.7617], ["O", 0.2447, 0.5184, 0.8693], ["O", 0.0428, 0.037, 0.6823], ["O", 0.7539, 0.285, 0.487], ["O", 0.7236, 0.5387, 0.9536], ["O", 0.4895, 0.5088, 0.494], ["O", 0.0693, 0.824, 0.5998], ["Ti", 0.6006, 0.3556, 0.8407], ["O", 0.1376, 0.5845, 0.7468], ["O", 0.4638, 0.1229, 0.7459], ["O", 0.9215, 0.1476, 0.872], ["Hf", 0.1687, 0.053, 0.7412], ["O", 0.6275, 0.2725, 0.7815], ["Ti", 0.6858, 0.3975, 0.7471], ["O", 0.8203, 0.5131, 0.7328], ["O", 0.1926, 0.9665, 0.5386], ["O", 0.6812, 0.9809, 0.8775], ["Ti", 0.2725, 0.9702, 0.4888], ["O", 0.4702, 0.6653, 0.5696], ["O", 0.8131, 0.0389, 0.7113], ["O", 0.1838, 0.3586, 0.7972], ["Hf", 0.6545, 0.1245, 0.7371], ["O", 0.7219, 0.553, 0.5431], ["O", 0.2042, 0.9921, 0.9505], ["Hf", 0.8982, 0.9391, 0.7675], ["O", 0.454, 0.073, 0.8957], ["O", 0.3895, 0.3894, 0.442], ["O", 0.6581, 0.7822, 0.8044], ["O", 0.9489, 0.5968, 0.9008], ["O", 0.2335, 0.2102, 0.7187], ["O", 0.9967, 0.111, 0.7597], ["O", 0.5063, 0.2395, 0.5155], ["Ti", 0.6652, 0.2077, 0.5314], ["Ti", 0.028, 0.9388, 0.5538], ["O", 0.7295, 0.7347, 0.887], ["Ti", 0.3379, 0.0433, 0.8527], ["O", 0.2767, 0.7075, 0.9172], ["O", 0.9977, 0.0621, 0.5919], ["O", 0.1632, 0.049, 0.4531], ["O", 0.3491, 0.6773, 0.6943], ["Hf", 0.7616, 0.6496, 0.7762], ["Hf", 0.3157, 0.6986, 0.8472], ["O", 0.7133, 0.0511, 0.53], ["O", 0.0813, 0.765, 0.6745], ["O", 0.5876, 0.9389, 0.7236], ["Hf", 0.1218, 0.5884, 0.915], ["O", 0.0736, 0.8783, 0.7567], ["O", 0.6034, 0.6734, 0.7295], ["O", 0.2829, 0.0385, 0.7927], ["O", 0.9006, 0.6759, 0.8134], ["Ti", 0.9269, 0.1673, 0.7077], ["O", 0.2857, 0.9246, 0.7165], ["Ti", 0.6007, 0.1205, 0.915], ["O", 0.2648, 0.2563, 0.485], ["Hf", 0.5962, 0.3486, 0.638], ["Hf", 0.1915, 0.7538, 0.7275], ["O", 0.838, 0.8533, 0.6534], ["Ti", 0.0061, 0.2345, 0.6036], ["Ti", 0.3941, 0.3533, 0.5064], ["O", 0.0263, 0.919, 0.9003], ["O", 0.5352, 0.6982, 0.9545], ["O", 0.8813, 0.8472, 0.5534], ["O", 0.8799, 0.3736, 0.9849], ["O", 0.9509, 0.4876, 0.4808], ["O", 0.9886, 0.5409, 0.6545], ["O", 0.9669, 0.9779, 0.4934], ["O", 0.7452, 0.433, 0.6564], ["O", 0.0741, 0.7429, 0.9567], ["O", 0.9254, 0.3232, 0.5642], ["Ti", 0.4401, 0.6576, 0.6271], ["O", 0.6375, 0.7959, 0.5246], ["O", 0.3917, 0.2979, 0.6454], ["Ti", 0.1544, 0.4187, 0.7435], ["O", 0.6553, 0.2764, 0.5844], ["O", 0.6228, 0.6373, 0.4539], ["O", 0.1242, 0.6263, 0.4481], ["O", 0.1523, 0.3152, 0.6115], ["O", 0.381, 0.5468, 0.8028], ["O", 0.9224, 0.2567, 0.6528], ["Ti", 0.5993, 0.8395, 0.8515], ["Ti", 0.5863, 0.6393, 0.5272], ["O", 0.792, 0.2692, 0.725], ["O", 0.8192, 0.793, 0.7374], ["O", 0.1748, 0.4894, 0.9633], ["O", 0.3745, 0.3748, 0.9871], ["O", 0.118, 0.7301, 0.8636], ["O", 0.6968, 0.0399, 0.9576], ["O", 0.4877, 0.7188, 0.868], ["O", 0.0378, 0.2038, 0.9585], ["O", 0.3398, 0.4001, 0.5595], ["O", 0.5464, 0.2364, 0.9533], ["O", 0.886, 0.9224, 0.8311], ["Hf", 0.8924, 0.488, 0.5398], ["O", 0.5992, 0.4789, 0.8797], ["Ti", 0.1813, 0.8469, 0.9147], ["Ti", 0.9943, 0.8981, 0.6499], ["Ti", 0.7935, 0.0698, 0.8471], ["O", 0.4381, 0.3121, 0.8391], ["O", 0.7546, 0.0664, 0.7898], ["O", 0.5381, 0.4291, 0.7196], ["O", 0.4833, 0.5013, 0.6315], ["Hf", 0.4042, 0.2697, 0.7095], ["O", 0.2416, 0.5804, 0.6201], ["Hf", 0.438, 0.5882, 0.7395], ["O", 0.2855, 0.8904, 0.8671], ["O", 0.4366, 0.0003, 0.4766], ["O", 0.0182, 0.349, 0.7181]]}, "structure_after_r2scan": {"lattice_angstrom": [[10.88, 0.0, 0.0], [0.0, 10.88, 0.0], [0.0, 0.0, 31.255]], "sites_fractional": [["Si", 0.0234, 0.0028, 0.444], ["Si", 0.2776, 0.2848, 0.432], ["Si", 0.0142, 0.5276, 0.4353], ["Si", 0.2187, 0.7295, 0.4305], ["Si", 0.513, 0.0325, 0.4339], ["Si", 0.7292, 0.2355, 0.4377], ["Si", 0.5088, 0.5184, 0.439], ["Si", 0.7197, 0.7337, 0.4301], ["Si", 0.1206, 0.3808, 0.3934], ["Si", 0.3721, 0.1329, 0.3897], ["Si", 0.1087, 0.8705, 0.3903], ["Si", 0.3761, 0.6288, 0.3932], ["Si", 0.6261, 0.3819, 0.3947], ["Si", 0.8846, 0.1265, 0.3995], ["Si", 0.6138, 0.8805, 0.3912], ["Si", 0.8681, 0.6244, 0.391], ["Si", 0.9998, 0.2496, 0.3502], ["Si", 0.2458, 0.9978, 0.349], ["Si", 0.9924, 0.7459, 0.3464], ["Si", 0.2516, 0.5011, 0.3489], ["Si", 0.5032, 0.2553, 0.3481], ["Si", 0.7548, 0.0023, 0.3511], ["Si", 0.4963, 0.752, 0.3476], ["Si", 0.7497, 0.4966, 0.3478], ["Si", 0.125, 0.125, 0.3046], ["Si", 0.375, 0.375, 0.3046], ["Si", 0.125, 0.625, 0.3046], ["Si", 0.375, 0.875, 0.3046], ["Si", 0.625, 0.125, 0.3046], ["Si", 0.875, 0.375, 0.3046], ["Si", 0.625, 0.625, 0.3046], ["Si", 0.875, 0.875, 0.3046], ["Si", 0.0, 0.0, 0.2611], ["Si", 0.25, 0.25, 0.2611], ["Si", 0.0, 0.5, 0.2611], ["Si", 0.25, 0.75, 0.2611], ["Si", 0.5, 0.0, 0.2611], ["Si", 0.75, 0.25, 0.2611], ["Si", 0.5, 0.5, 0.2611], ["Si", 0.75, 0.75, 0.2611], ["Si", 0.125, 0.375, 0.2176], ["Si", 0.375, 0.125, 0.2176], ["Si", 0.125, 0.875, 0.2176], ["Si", 0.375, 0.625, 0.2176], ["Si", 0.625, 0.375, 0.2176], ["Si", 0.875, 0.125, 0.2176], ["Si", 0.625, 0.875, 0.2176], ["Si", 0.875, 0.625, 0.2176], ["Si", 0.0, 0.25, 0.174], ["Si", 0.25, 0.0, 0.174], ["Si", 0.0, 0.75, 0.174], ["Si", 0.25, 0.5, 0.174], ["Si", 0.5, 0.25, 0.174], ["Si", 0.75, 0.0, 0.174], ["Si", 0.5, 0.75, 0.174], ["Si", 0.75, 0.5, 0.174], ["Si", 0.125, 0.125, 0.1305], ["Si", 0.375, 0.375, 0.1305], ["Si", 0.125, 0.625, 0.1305], ["Si", 0.375, 0.875, 0.1305], ["Si", 0.625, 0.125, 0.1305], ["Si", 0.875, 0.375, 0.1305], ["Si", 0.625, 0.625, 0.1305], ["Si", 0.875, 0.875, 0.1305], ["Si", 0.0003, 0.0035, 0.0872], ["Si", 0.2544, 0.2406, 0.0874], ["Si", 0.0035, 0.5002, 0.087], ["Si", 0.2501, 0.7471, 0.0867], ["Si", 0.5043, 0.9973, 0.0851], ["Si", 0.749, 0.2483, 0.0864], ["Si", 0.5013, 0.5019, 0.0861], ["Si", 0.7538, 0.7452, 0.0856], ["Si", 0.124, 0.3628, 0.0471], ["Si", 0.3814, 0.1241, 0.0398], ["Si", 0.129, 0.8803, 0.0449], ["Si", 0.3706, 0.6207, 0.0415], ["Si", 0.6312, 0.3803, 0.0425], ["Si", 0.872, 0.1215, 0.0422], ["Si", 0.6278, 0.8669, 0.0412], ["Si", 0.8873, 0.6272, 0.0404], ["Si", 0.9808, 0.2667, 0.0013], ["Si", 0.2763, 0.972, 0.9993], ["Si", 0.9922, 0.7814, 0.9988], ["Si", 0.2654, 0.4619, 0.0042], ["Si", 0.4872, 0.2768, 0.9998], ["Si", 0.7712, 0.9743, 0.9983], ["Si", 0.481, 0.7607, 0.9986], ["Si", 0.7827, 0.4798, 0.9993], ["O", 0.6801, 0.221, 0.8723], ["Ti", 0.2798, 0.3954, 0.611], ["Ti", 0.0739, 0.6382, 0.617], ["O", 0.2675, 0.8057, 0.4724], ["Ti", 0.7643, 0.8872, 0.5159], ["Hf", 0.9312, 0.7557, 0.8695], ["O", 0.9964, 0.5678, 0.5717], ["O", 0.5949, 0.2287, 0.6829], ["O", 0.588, 0.7716, 0.6449], ["Hf", 0.0713, 0.1023, 0.9083], ["Ti", 0.3206, 0.423, 0.8277], ["O", 0.6884, 0.4939, 0.8026], ["O", 0.8818, 0.8766, 0.9826], ["O", 0.6272, 0.1251, 0.4479], ["O", 0.4916, 0.9494, 0.8222], ["O", 0.325, 0.448, 0.7185], ["O", 0.2171, 0.1365, 0.8727], ["O", 0.7986, 0.8162, 0.4637], ["O", 0.3805, 0.8691, 0.9855], ["Ti", 0.6386, 0.6214, 0.9162], ["Hf", 0.6982, 0.8236, 0.6921], ["O", 0.3583, 0.765, 0.7724], ["Ti", 0.8966, 0.4397, 0.6847], ["Hf", 0.4369, 0.9468, 0.7608], ["O", 0.2521, 0.5223, 0.868], ["O", 0.0529, 0.0421, 0.6816], ["O", 0.7554, 0.2863, 0.4875], ["O", 0.7308, 0.5428, 0.9555], ["O", 0.4865, 0.5087, 0.4933], ["O", 0.0699, 0.809, 0.5955], ["Ti", 0.6122, 0.3585, 0.8442], ["O", 0.1522, 0.5979, 0.7445], ["O", 0.477, 0.1352, 0.7463], ["O", 0.9301, 0.1474, 0.8723], ["Hf", 0.1819, 0.0628, 0.7398], ["O", 0.6483, 0.2716, 0.7866], ["Ti", 0.6959, 0.4005, 0.7532], ["O", 0.8223, 0.5177, 0.7328], ["O", 0.1935, 0.9598, 0.5386], ["O", 0.6899, 0.9818, 0.8765], ["Ti", 0.2754, 0.9648, 0.4885], ["O", 0.4773, 0.6515, 0.5728], ["O", 0.8224, 0.0446, 0.711], ["O", 0.1991, 0.3692, 0.7934], ["Hf", 0.6656, 0.1331, 0.7376], ["O", 0.7183, 0.5398, 0.5428], ["O", 0.2079, 0.9921, 0.9514], ["Hf", 0.9142, 0.9458, 0.7668], ["O", 0.4621, 0.0704, 0.8952], ["O", 0.3901, 0.3883, 0.4415], ["O", 0.6655, 0.7822, 0.8052], ["O", 0.954, 0.6002, 0.9019], ["O", 0.2478, 0.218, 0.7167], ["O", 0.0089, 0.1178, 0.7588], ["O", 0.5009, 0.238, 0.5145], ["Ti", 0.6604, 0.2016, 0.5283], ["Ti", 0.0287, 0.9267, 0.5506], ["O", 0.7346, 0.738, 0.8879], ["Ti", 0.3461, 0.0441, 0.8528], ["O", 0.2826, 0.7082, 0.9164], ["O", 0.9993, 0.0416, 0.5943], ["O", 0.1678, 0.0476, 0.4538], ["O", 0.3646, 0.6874, 0.6885], ["Hf", 0.7721, 0.6545, 0.777], ["Hf", 0.3213, 0.7024, 0.8483], ["O", 0.7116, 0.046, 0.5304], ["O", 0.0984, 0.7759, 0.6709], ["O", 0.5996, 0.948, 0.7241], ["Hf", 0.1284, 0.5886, 0.915], ["O", 0.0888, 0.8852, 0.7554], ["O", 0.6137, 0.681, 0.7287], ["O", 0.2932, 0.0449, 0.7917], ["O", 0.9095, 0.6758, 0.8145], ["Ti", 0.9366, 0.1715, 0.7066], ["O", 0.2993, 0.9367, 0.7147], ["Ti", 0.6081, 0.121, 0.9166], ["O", 0.2589, 0.2634, 0.4844], ["Hf", 0.6062, 0.3505, 0.6345], ["Hf", 0.204, 0.7661, 0.7226], ["O", 0.8547, 0.861, 0.6545], ["Ti", 0.0042, 0.2163, 0.6024], ["Ti", 0.3905, 0.3542, 0.5053], ["O", 0.0317, 0.9208, 0.901], ["O", 0.5384, 0.7008, 0.9551], ["O", 0.8791, 0.8395, 0.5519], ["O", 0.8819, 0.3726, 0.9857], ["O", 0.9521, 0.4809, 0.48], ["O", 0.9817, 0.5564, 0.6579], ["O", 0.9719, 0.9743, 0.4928], ["O", 0.7591, 0.4276, 0.6522], ["O", 0.0824, 0.7439, 0.9572], ["O", 0.9265, 0.3023, 0.5623], ["Ti", 0.4686, 0.6654, 0.6314], ["O", 0.6325, 0.7884, 0.5257], ["O", 0.4023, 0.3155, 0.6437], ["Ti", 0.1662, 0.4326, 0.7403], ["O", 0.659, 0.2732, 0.581], ["O", 0.6228, 0.6349, 0.4542], ["O", 0.1228, 0.6252, 0.449], ["O", 0.154, 0.2875, 0.6081], ["O", 0.3916, 0.5546, 0.8021], ["O", 0.9296, 0.2541, 0.6523], ["Ti", 0.6056, 0.8408, 0.8521], ["Ti", 0.5852, 0.6302, 0.5277], ["O", 0.8022, 0.276, 0.7254], ["O", 0.8314, 0.7989, 0.739], ["O", 0.1809, 0.4889, 0.9627], ["O", 0.3777, 0.3738, 0.9872], ["O", 0.1227, 0.732, 0.8643], ["O", 0.7054, 0.0373, 0.957], ["O", 0.4919, 0.7226, 0.8683], ["O", 0.0415, 0.2053, 0.9588], ["O", 0.3417, 0.4038, 0.5593], ["O", 0.5488, 0.232, 0.9549], ["O", 0.8991, 0.9245, 0.83], ["Hf", 0.8852, 0.4663, 0.5371], ["O", 0.6031, 0.4815, 0.8829], ["Ti", 0.1854, 0.8484, 0.9158], ["Ti", 0.0075, 0.906, 0.6456], ["Ti", 0.8041, 0.0689, 0.8468], ["O", 0.449, 0.3195, 0.8393], ["O", 0.7675, 0.068, 0.7893], ["O", 0.5434, 0.4305, 0.7303], ["O", 0.5248, 0.5193, 0.6429], ["Hf", 0.4163, 0.2827, 0.7081], ["O", 0.222, 0.5558, 0.6208], ["Hf", 0.4459, 0.6014, 0.7378], ["O", 0.2894, 0.8914, 0.8666], ["O", 0.4401, 0.9963, 0.478], ["O", 0.0303, 0.3581, 0.7159]]}, "definitions": "The barrier for holes is the channel's valence edge less the insulator's, and that for electrons is the insulator's conduction edge less the channel's. By our own rule, the glass's valence edge passes over one filled level for every 20 anions, which in oxides usually puts it 0.2 to 0.7 eV under the highest, and with nitrogen can put it further. Its conduction edge passes over up to as many empty levels that are spread over fewer than ten atoms.", "run_times": ["r²SCAN and HSE06 on the channel's crystal in our DFT code (8 atoms): 26 s on 16 vCPUs (Intel Xeon).", "melt, quench and vibrations of the glass with PET-MAD, 6 runs (105 atoms): 894 to 1,101 s each on 4 vCPUs (Intel Xeon).", "r²SCAN relaxation of the glass in our DFT code, 6 runs (105 atoms): 194 to 494 s each on 16 vCPUs (AMD EPYC).", "levels of the glass in our DFT code, once with HSE06 and twice with dielectric-dependent PBE0, 6 runs (105 atoms): 345 to 821 s each on 16 vCPUs (AMD EPYC, Intel Xeon).", "melt and quench of the insulator on the channel with PET-MAD, 10 runs (218 atoms): 534 to 1,273 s each on 16 vCPUs (AMD EPYC, Intel Xeon).", "r²SCAN relaxation of the stack in our DFT code, 10 runs (218 atoms): 146 to 523 s each on 16 vCPUs (AMD EPYC, Intel Xeon)."]}